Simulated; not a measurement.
{"formula": "Ta4Nb3Sn", "space_group": "P4/mmm", "property": "relaxed structure and formation energy", "method": {"name": "r²SCAN", "program": "dft", "known_error": "On alloys and other crystals with few anions or none in our tests, it missed measured formation enthalpies by 0.05 eV per atom and volumes by 1.5% on average. Its competing phases and elements may have used any of our builds. Put on one zero, their energies agreed within 0.13 meV per atom in nine of ten, but about one magnetic run in fifty ended in another state."}, "notes": ["A learned potential took the relaxation's first steps, and DFT finished it. No distortion of lower symmetry was looked for, except any that an order of spins or orbitals brings, so the crystal may be unstable against one.", "The values with spin–orbit coupling rest on a further run, with no atom moved. All the others leave it out.", "The hull is built from a list of measured and predicted phases of these elements, in the same method. Most of those were relaxed by a learned potential and then loosely by DFT, which in a few left the potential's cell as it was.", "In our tests the cohesive energies of 22 transition metals missed by 0.4 eV per atom on average, and a compound carries its elements' errors in proportion.", "The states at the Fermi level are averaged over about 0.1 eV.", "A label such as Nb1 counts that element's sites, in the structure's order.", "The formation energy is relative to bcc Ta, bcc Nb and grey Sn.", "Our list of phases has no other structure of this formula, so none was compared.", "r²SCAN puts grey tin, the reference for Sn, about 0.1 eV per atom too far below white tin, the metal (against the real difference in Mehl et al., arXiv:2010.07168). So a metal's formation energy can be about 0.1 eV too high for each Sn atom, as our fit to measured intermetallics also finds, with a wide scatter. That changes its energy above the hull only where elemental Sn is a competing phase."], "values": {"formation_energy_eV_per_atom": -0.021, "energy_above_hull_meV_per_atom": 106, "cohesive_energy_eV_per_atom": 6.82, "band_gap_eV": 0.0, "states_at_fermi_level_per_eV_per_atom": 0.97, "unenhanced_sommerfeld_coefficient_mJ_per_K2_per_mol_of_atoms": 2.3, "density_g_per_cm3": 12.61, "volume_Å3_per_atom": 18.45, "magnetic_order": "none", "formation_energy_with_spin_orbit_eV_per_atom": -0.026, "band_gap_with_spin_orbit_eV": 0.0, "states_at_fermi_level_with_spin_orbit_per_eV_per_atom": 0.97, "dimensions_of_bonding": 3, "is_polar": false, "nearest_neighbours_Å": {"Ta–Nb": 2.83, "Ta–Sn": 2.94}, "neighbours": {"Ta": "6 Nb (4 at 2.83 and 2 at 2.94 Å), 2 Sn at 2.94 Å and 6 Ta (1 at 3.12, 4 at 3.34 and 1 at 3.51 Å)", "Nb1": "8 Ta at 2.83 Å and 6 Nb (2 at 3.31 and 4 at 3.34 Å)", "Nb2": "8 Ta at 2.94 Å, 2 Nb at 3.31 Å and 4 Sn at 3.34 Å", "Nb3": "8 Ta at 2.83 Å, 2 Sn at 3.31 Å and 4 Nb at 3.34 Å", "Sn": "8 Ta at 2.94 Å and 6 Nb (2 at 3.31 and 4 at 3.34 Å)"}, "lowest_mixture_of_other_formulas": [{"formula": "Ta15Sn", "space_group": "Fm-3", "share_of_atoms": 0.5, "formation_energy_eV_per_atom": -0.055, "structure_is_from": "our own calculations"}, {"formula": "TaNb12Sn3", "space_group": "Pmmm", "share_of_atoms": 0.5, "formation_energy_eV_per_atom": -0.199, "structure_is_from": "Alexandria"}], "energy_above_that_mixture_meV_per_atom": 106}, "structure": {"cell": {"a": 4.719, "c": 6.629}, "sites": [["Ta", "4i", 0, 0.5, 0.2356], ["Nb", "1a", 0, 0, 0], ["Nb", "1b", 0, 0, 0.5], ["Nb", "1c", 0.5, 0.5, 0], ["Sn", "1d", 0.5, 0.5, 0.5]], "relaxed_in": "r²SCAN", "before_relaxation": {"source": "a calculated one from the Alexandria database", "space_group": "P4/mmm", "cell": {"a": 4.744, "c": 6.645}, "sites": [["Ta", "4i", 0, 0.5, 0.2362], ["Nb", "1a", 0, 0, 0], ["Nb", "1b", 0, 0, 0.5], ["Nb", "1c", 0.5, 0.5, 0], ["Sn", "1d", 0.5, 0.5, 0.5]]}}, "notes_on_the_results": {"notes": ["No lower state came from starting with parallel or opposed spins."]}, "run_times": {"relaxation_and_ground_state": ["The learned potential PET-MAD, first guess at the structure, which DFT may not use (8 atoms): 15 s on 4 vCPUs (AMD EPYC).", "r²SCAN single point, 17 runs: from 10 s (8 atoms, 256 k-points, light settings) to 53 s (16 atoms, 128 k-points, spin-polarised, light settings) on 4 vCPUs (Intel Xeon), summing to 6.1 min.", "r²SCAN relaxation (8 atoms, 256 k-points, 4 steps): 52 s on 4 vCPUs (Intel Xeon).", "r²SCAN relaxation (8 atoms, 576 k-points, 4 steps): 6 s on 16 vCPUs (AMD EPYC).", "r²SCAN single point with band energies (8 atoms, 294 k-points, bands at 157 k-points): 23 s on 4 vCPUs (Intel Xeon).", "r²SCAN single point with density of states (8 atoms, 108 k-points, 864-point k-mesh for the density of states): 11 s on 4 vCPUs (Intel Xeon).", "r²SCAN+SOC single point with density of states (8 atoms, 108 k-points, 864-point k-mesh for the density of states): 8 s on 16 vCPUs (AMD EPYC).", "Together these used 35 vCPU-minutes."]}}